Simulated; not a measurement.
{"formula": "Ca(N3)2", "space_group": "Fddd", "property": "point defect", "of": {"defect": "N vacancy", "site": ["N", "16g", 0.125, 0.125, 0.4994]}, "method": {"name": "HSE06 supercell at one k-point, with the atoms held where r²SCAN left them after a search in PBEsol, and corrected for its size", "program": "VASP 6.6.1, with our DFT code for the band gap and the permittivities, and pydefect 0.10.1 for the correction", "known_error": "Seven anion vacancies' levels were 0.5 eV from measured ones on average."}, "notes": ["The remaining notes are on the crystal's structure and ground state.", "r²SCAN makes azides too stable beside N₂. So an azide can seem stable though the real one would release energy by giving off N₂.", "The gap in r²SCAN is typically 20 to 30% too narrow, by our tests."], "caution": "Some of these results are doubtful; see the notes after them.", "structure": {"origin_choice": 2, "cell": {"a": 5.909, "b": 11.049, "c": 11.28}, "sites": [["Ca", "8a", 0.125, 0.125, 0.125], ["N", "16g", 0.125, 0.125, 0.4994], ["N", "32h", 0.0261, 0.3065, 0.9986]], "relaxed_in": "r²SCAN", "starting_structure": "a calculated one from the Materials Project"}, "values": {"host_band_gap_eV": 4.77, "stable_charges": [1, 0], "transition_levels": [{"charges": "+1/0", "above_valence_band_eV": 3.71, "below_conduction_band_eV": 1.06}]}, "ground_state": {"method": "r²SCAN", "program": "our DFT code", "energy_above_hull_meV_per_atom": 86, "magnetic_order": "none"}, "notes_on_the_results": {"notes": ["Charges from +3 to −1 were calculated, in a supercell of 56 atoms whose images lie 9.9 Å apart. There, at one mean-value k-point, away from Γ, VASP relaxed 16 defect structures with PBEsol, and then, with r²SCAN, the best at each charge that the defect held. A relaxation stops, often at its first step in the second functional, once it is predicted to gain under 4 meV more in the first or 8 meV in the second, and that gain is counted. One that runs out of steps may have up to 50 meV left. The size correction (after Kumagai and Oba) uses a static permittivity of 5.1 to 9.6 by axis. Of two sites it is on the one that is lowest at a charge of +1, by 0.01 eV in PBEsol. Its other charges were started only there, and on another site its levels may differ.", "VASP then ran HSE06 on three of the defect's structures and on the perfect cell, with the atoms held. Those are the states that were stable in r²SCAN or might become so, and the hybrid hasn't tested any other charge. The valence-band top is the perfect cell's highest level, moved by r²SCAN's step from its k-point to the true top, and the gap of 4.8 eV is HSE06's by our DFT code.", "As the Fermi level rises through the gap, the defect's charge goes from +1 to 0. (+1/0) lies 3.71 eV above the valence-band top and 1.06 eV below the conduction-band bottom. No negative state was found to be stable in the gap (though the crossing (0/−1) lies only 0.13 eV inside the conduction band).", "Counting from the valence-band top, the study from r²SCAN's energies, in the same gap, has (+1/0) at 3.49 eV; (0/−1) at 4.52 eV.", "At a charge of +1, its 2 nearest N (at first 1.17 Å away) move about 0.6 Å inwards, and two N have formed a bond of 1.11 Å. At a charge of 0, with one unpaired electron and 86% of the atoms' spin on two N, its 2 nearest N (at first 1.17 Å away) move about 0.6 Å inwards, and two N have formed a bond of 1.18 Å.", "HSE06 often makes so wide a gap too narrow, by a few tenths of an eV or, in the widest, by over 2 eV, so levels may lie further from one edge or both than is given, and one just inside the true gap may be missed.", "The remaining notes are on the crystal's structure and ground state.", "Learned potentials relaxed some other structures of this formula and put them higher, and DFT didn't calculate them, so one may still be lower."]}, "run_times": {"this_property": ["Our DFT code, r²SCAN single point (14 atoms, 45 k-points): 6 s on 4 vCPUs (Intel Xeon Platinum 8259CL).", "Our DFT code, HSE06 single point with band energies (14 atoms, 45 k-points, bands at 4 k-points): 38 s on 16 vCPUs (AMD EPYC).", "Our DFT code, r²SCAN single point with band energies (14 atoms, 5×5×5 k-mesh, bands at 4 k-points): 9 s on 4 vCPUs (AMD EPYC).", "Our DFT code, r²SCAN DFPT Γ-point phonons, permittivity and Born charges with their ground state (14 atoms, 45 k-points, further k-points of its own for the field's response): 15 s on 16 vCPUs (AMD EPYC).", "pydefect, finite-size charge corrections, 17 runs: 2 to 3 s each on 4 vCPUs, summing to 47 s.", "Its runs, timed or not, include those on the perfect crystal, and the semilocal search for the defect's structures."]}}